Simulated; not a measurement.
{"formula": "PrOs2", "space_group": "P6_3/mmc", "property": "orbital make-up of the electronic states", "method": {"name": "r²SCAN, with Löwdin's projections of the states", "program": "our DFT code", "known_error": "In our tests on 61 crystals, our DFT code and VASP agreed within 0.05 eV on a centre and 1 point on a share nine times in ten, but another choice of orbitals often changes a share by 10 to 60% of itself, and typically moves a centre by 0.1 eV, or by 0.3 for an early metal's d and 0.7 for a metal's p."}, "notes": ["Our DFT code projects the states on free atoms' orbitals, made orthogonal by Löwdin's method, and our own script averages over energy, so counts and shares are approximate.", "A shell's centre is the mean energy of the middle 80% of its filled states, over all its element's atoms, and its marks are the means around their 10% and 90% points. Its count includes its share of the bonds, so a formally empty shell has one too.", "Energies are from the Fermi level, and states are counted down to −12 eV, or −17 for Pr 5d. A shell may have gaps between its marks, so its centre is a mean and needn't be a level. Weight in a distant band can pull a mark far out, and the centre too.", "Densities of states are of both spins, and are converged to about 5%, except beside narrow peaks and in dips. Those at the Fermi level are averaged over about 0.1 eV, so beside a steep edge they take in its tail.", "The rest of the states lies in shells that aren't named, such as most elements' outer s, or in no orbital, as between the atoms. Most metals' empty p shells aren't projected on, so their neighbours' counts and shares take in part of that weight.", "The d shell of Pr is wide enough to take in part of the neighbours' states, so its weight in the filled states and at the Fermi level can be too high.", "These states are calculated without spin–orbit coupling, which would split Os 5d.", "The remaining notes are on the crystal's structure and ground state.", "Pr is calculated as trivalent, with its 4f electrons held in the core, so their moment and levels are left out. Its PAW file is pslibrary's, regenerated with an added f projector that was set by agreement with VASP.", "The ground state's values with spin–orbit coupling are our DFT code's without it, plus the changes that VASP finds in r²SCAN, since our DFT code can't add it with our PAW files that hold 4f electrons in the core."], "caution": "The crystal's structure or ground state is in some doubt; see the notes after the results.", "structure": {"cell": {"a": 5.345, "c": 9.202}, "sites": [["Pr", "4f", "1/3", "2/3", 0.0647], ["Os", "2a", 0, 0, 0], ["Os", "6h", 0.8308, 0.6616, 0.25]], "relaxed_in": "r²SCAN", "starting_structure": "a calculated one from the Materials Project"}, "values": {"filled_shells": {"Pr 5d": {"electrons_per_atom": 2.4, "centre_eV": -2.69, "lower_mark_eV": -5.2, "upper_mark_eV": -0.6}, "Os 5d": {"electrons_per_atom": 6.9, "centre_eV": -2.72, "lower_mark_eV": -4.8, "upper_mark_eV": -0.6}}, "states_at_the_fermi_level_per_eV_per_atom": 0.97, "mean_states_per_eV_per_atom_in_ranges_from_the_fermi_level": {"−1.5 to 0 eV": 0.99, "−0.3 to 0 eV": 0.92, "0 to 0.3 eV": 0.88, "0 to 1.5 eV": 0.84}, "shares_at_the_fermi_level_percent": {"Os 5d": 79, "Pr 5d": 13, "the rest": 8}, "states_at_the_fermi_level_per_eV_per_atom_of_its_element": {"Pr 5d": 0.38, "Os 5d": 1.16}}, "ground_state": {"method": "r²SCAN", "program": "our DFT code", "energy_above_hull_meV_per_atom": 9, "magnetic_order_without_4f_moments": "none"}, "notes_on_the_results": {"notes": ["Within 1.5 eV of the Fermi level the density of states, per eV and atom and averaged over about 0.1 eV, is highest (1.39) at +1.30 eV. Within 1.5 eV of the Fermi level it is lowest (0.32) at +0.85 eV.", "The remaining notes are on the crystal's structure and ground state.", "Learned potentials relaxed some other structures of this formula and put them higher, and DFT didn't calculate them, so one may still be lower."]}, "run_times": {"this_property": ["Our DFT code, r²SCAN single point with density of states (12 atoms, 256 k-points, 1,372-point k-mesh for the density of states): 20 s on 16 vCPUs (AMD EPYC)."]}}